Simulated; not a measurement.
{"formula": "Fe4TeSe3", "space_group": "Amm2", "property": "dielectric response", "method": {"name": "r²SCAN+rVV10 finite displacements for the vibrations and the Born charges, by forces and Berry phases, and PBEsol+U (U = 3.5 eV on Fe) perturbation theory for the electronic permittivity, at 0 K, in its magnetic order and averaged over that order's domains", "program": "dft", "known_error": "In our tests on magnetic insulators, nearly all with a U, PBEsol's electronic permittivity on its own structures was typically 17% above the measured one (17 crystals, whose mean errors ran from 5 to 40%), and in CrN, where it stood in as it does here, both permittivities were about 35% above those of one measured film, but no tested crystal was made of layers or chains."}, "notes": ["The values leave out spin–orbit coupling.", "The remaining notes are on the crystal's structure and ground state.", "In square sheets of Fe in tetrahedra, r²SCAN gives moments that are too large, and often a gap. Real crystals with such sheets are mostly metals, with smaller moments or, as in FeSe and LiFeAs, no magnetic order.", "r²SCAN+rVV10 can choose the wrong magnetic order, or give one to a crystal that really has none."], "caution": "Some of these results are doubtful; see the notes after them.", "values": {"ionic_permittivity": null, "born_charges_e": null, "infrared_active_frequencies_cm-1": null, "permittivity_that_each_adds": null, "other_optical_frequencies_cm-1": null}, "structure": {"cell": {"a": 3.939, "b": 7.865, "c": 11.463}, "sites": [["Fe", "2a", 0, 0, -0.0022], ["Fe", "2a", 0, 0, 0.5], ["Fe", "4e", 0.5, 0.2519, 0.4993], ["Te", "2b", 0.5, 0, 0.3523], ["Se", "2b", 0.5, 0, 0.8735], ["Se", "4d", 0, 0.2496, 0.6232]], "relaxed_in": "r²SCAN+rVV10", "starting_structure": "a calculated one from the Materials Project"}, "ground_state": {"method": "r²SCAN+rVV10", "program": "dft", "energy_above_hull_meV_per_atom": 3, "magnetic_order": "antiferromagnetic"}, "notes_on_the_results": {"notes": ["Perturbation theory here doesn't take r²SCAN with spin, so the electronic permittivity is PBEsol+U's, on the same structure. HSE06 gave no electronic permittivity. The electrons, or their response, did not reach self-consistency. So PBEsol stood in for HSE06, with a U of 3.5 eV on Fe. In our tests PBEsol+U's value was 8 to 34% above HSE06's in seven magnets, and 81% in one with a narrow gap, so it doesn't compare well with another crystal's in HSE06.", "The numbers that follow are only as calculated, and are too unsure to count as results. The response to a field didn't converge with the k-points. The DFT code puts the error of ε∞ at 0.014.", "Electronic permittivity ε∞, with the ions held: −89.92 along a, −89.67 along b and 6.83 along c, with a mean of −57.59. Well below the gap and above the vibrations, the mean gives a refractive index of nan, and the birefringence is nan. Light that passes straight through the layers has indices of nan and nan, which differ by nan.", "Born charges in e, as means over directions: Fe1 +0.75 (principal values +0.41, +0.89 and +0.95), Fe2 +0.82 (principal values +0.41, +0.94 and +1.10), Fe3 +0.79 (principal values +0.40, +0.95 and +1.01), Te −0.50 (principal values −0.73, −0.68 and −0.10), Se1 −0.77 (principal values −1.00, −0.95 and −0.37), Se2 −0.93 (principal values −1.12, −1.12 and −0.56). For a shift and a field along c they are +0.41, +0.41, +0.40, −0.10, −0.37 and −0.57.", "Static permittivity, with the ions free and the cell held: −89.23 along a, −88.99 along b and 6.92 along c, with a mean of −57.10. For a field straight across the layers the static permittivity is 6.92. Of the 0.49 that the ions add to the mean permittivity, 0.16 comes from the vibration at 210 cm⁻¹ (kinetic energy 70% Fe, 16% Te and 14% Se), 0.13 from that at 224 cm⁻¹ (63% Fe and 37% Se) and 0.09 from that at 207 cm⁻¹ (79% Fe and 15% Te). The polar vibrations' mean frequency, weighted by what each adds and taken over inverse squares, is 219 cm⁻¹. That leaves out those under 207 cm⁻¹, which together add only 0.01.", "Optical vibrations at Γ, without the longitudinal shift, run from 60 to 271 cm⁻¹, and number 21. The lowest optical vibration's kinetic energy is 41% Se, 38% Fe and 21% Te, and the highest one's 60% Fe and 36% Se. With the field that a long polar wave brings, the highest frequency in any direction is 273 cm⁻¹.", "A comparison in PBEsol, with a U of 3.5 eV on Fe, without dispersion forces, on the crystal relaxed again, gave no result. One of its runs stopped before its end. That relaxation, and any run in PBEsol with phonons or Berry phases, count in this record's times, but not in its values.", "The remaining notes are on the crystal's structure and ground state.", "In its magnetic order, a distortion strains the crystal by up to 2.8% and shifts atoms by up to 0.02 Å, which is averaged out in the structure that is given."]}, "run_times": {"this_property": ["r²SCAN+rVV10 finite-difference Γ-point phonons with their ground state (16 atoms, 128 k-points, spin-polarised): 24 min on 16 vCPUs (Intel Xeon).", "r²SCAN+rVV10 single point with Berry-phase polarisation, 29 runs (16 atoms, 180 k-points, spin-polarised): 39 s to 3.7 min each on 16 vCPUs, summing to 57 min.", "HSE06 single point (16 atoms, 24 k-points, spin-polarised): 3.5 min on 16 vCPUs (Intel Xeon).", "HSE06 DFPT permittivity and Born charges with their ground state, stopped by an error, 2 runs (16 atoms, 24 k-points, spin-polarised): 9.3 to 28 min each on 32 vCPUs (Intel Xeon).", "PBEsol+U single point (16 atoms, 30 k-points, spin-polarised): 16 s on 4 vCPUs (AMD EPYC).", "PBEsol+U single point, 2 runs (16 atoms, 128 k-points, spin-polarised): 19 to 24 s each on 16 vCPUs.", "PBEsol+U single point with band energies, 6 runs (16 atoms, 128 k-points, spin-polarised): from 25 s (bands at 15 k-points) to 1.9 min (bands at 111 k-points) on 16 vCPUs, summing to 5.5 min.", "PBEsol+U DFPT permittivity and Born charges with their ground state, 2 runs (16 atoms, spin-polarised): 1.8 h (128 k-points, 512-point k-mesh for the field's response in a reduced basis) and 4.4 h (432 k-points) on 32 vCPUs (Intel Xeon).", "PBEsol+U relaxation, 2 runs (16 atoms, spin-polarised): 22 s (60 k-points, 7 steps) and 24 s (128 k-points, 2 steps) on 16 vCPUs (AMD EPYC).", "PBEsol+U DFPT Γ-point phonons, permittivity and Born charges with their ground state, stopped by an error (16 atoms, 128 k-points, spin-polarised): 4.5 h on 32 vCPUs (Intel Xeon).", "Together these used 385 vCPU-hours."]}}